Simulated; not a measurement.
{"formula": "Y4AuTe", "space_group": "Pnma", "property": "Mössbauer parameters", "of": {"nucleus": "197Au"}, "method": {"name": "r²SCAN", "program": "dft", "known_error": "Those of linear gold(I) were 11 to 38% too small, and those of square-planar gold(III) up to 1.9 mm/s off, most of all where the measured one is near zero. These runs use the DFT code's usual PAW data, as the ground state did."}, "notes": ["The hyperfine field rests on the calculated magnetic order, leaves out its orbital and dipolar parts, which can be as large, and isn't given as a value. It has hardly been tested at this nucleus, and may be several times off.", "Spin–orbit coupling is left out, which can move the gradients at and beside Au and Te. In our tests it moved some heavy elements' by next to nothing, and Bi's in Bi₂Se₃ by over half.", "The gradients are those of the magnetic state, whose order, uneven filling of the orbitals or slight distortion can give a site a gradient or an asymmetry that the structure's symmetry forbids.", "The line was fitted to shifts from −1.47 to +2.45 mm/s, so one outside that range may be further off.", "The remaining notes are on the crystal's structure and ground state.", "r²SCAN can give a metal moments that are too large, or that the real one lacks, and can choose the wrong order."], "caution": "The crystal's structure or ground state is in some doubt; see the notes after the results.", "structure": {"cell": {"a": 8.395, "b": 4.064, "c": 19.373}, "sites": [["Y", "4c", 0.0228, 0.25, 0.2167], ["Y", "4c", 0.015, 0.25, 0.9298], ["Y", "4c", 0.1281, 0.25, 0.4429], ["Y", "4c", 0.1563, 0.25, 0.6503], ["Au", "4c", 0.2429, 0.25, 0.0506], ["Te", "4c", 0.2764, 0.25, 0.8114]], "relaxed_in": "r²SCAN", "starting_structure": "a calculated one from the Alexandria database"}, "values": {"sites": {"Au": {"isomer_shift_mm_per_s": null, "quadrupole_splitting_mm_per_s": -2.21, "Vzz_1e21_V_per_m2": -19.1, "asymmetry": 0.76, "Vzz_axis": "at 80° to its shortest bond (to Y)", "contact_hyperfine_field_T": null}}}, "ground_state": {"method": "r²SCAN", "program": "dft", "energy_above_hull_meV_per_atom": 44, "magnetic_order": "ferromagnetic", "kind_of_order_is_decided_in_this_method": false}, "notes_on_the_results": {"notes": ["The parameters are for atoms at rest. Velocities are for the γ ray of 77.3 keV. The splitting has the sign of eQVzz, for the ground level's tabulated quadrupole moment Q of +547 mb (Stone, IAEA, INDC(NDS)-0833, 2021).", "At Au the isomer shift comes out as +6.83 mm/s.", "At Au the calculation gives a contact hyperfine field of +9.7 T, counted as positive along the crystal's net spin moment.", "By Löwdin's projections in the DFT code, Au's d orbitals hold 9.52 electrons, and dxy + dx²−y² − (dxz + dyz)/2 − dz² is −0.01, with z along the axis of Vzz. These counts move charge from anions to cations, so they compare only between sites with like neighbours, and to about 0.03 electron. A positive imbalance makes Vzz more positive, but uneven p orbitals, which aren't counted, often outweigh it.", "The isomer shift is against a source in Pt, from the density at the nucleus by a straight line that is fitted to the measured shifts of 12 sites. It misses those by nearly a fifth of their range, so the shift isn't given as a value.", "The remaining notes are on the crystal's structure and ground state.", "The magnetic order is undecided, since the lowest states are too close to rank with confidence."]}, "run_times": {"this_property": ["r²SCAN single point with electric field gradients (24 atoms, 312 k-points, spin-polarised): 4.3 min on 16 vCPUs (Intel Xeon).", "r²SCAN single point with electric field gradients on a coarser k-mesh as a check (24 atoms, 140 k-points, spin-polarised): 2.6 min on 16 vCPUs (Intel Xeon).", "r²SCAN single point (24 atoms, 140 k-points, spin-polarised): 2.3 min on 16 vCPUs (Intel Xeon).", "Together these used 2.4 vCPU-hours."]}}